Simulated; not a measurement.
{"formula": "Rb3HgNp2O9", "space_group": "P-3m1", "property": "magnetic ground state among collinear orders", "method": {"name": "r²SCAN", "program": "dft", "known_error": "On compounds of Ce, Yb and the actinides in our tests, it told rightly whether a magnet has a net moment or is an antiferromagnet in 29 of 41, and gave moments to 30 of 43 that have no magnetic order."}, "notes": ["The moments are spins alone, and a site's is that within a sphere whose radius is about 0.4 of its atom's shortest bond.", "A label such as O2 counts that element's sites, in the structure's order.", "The values with spin–orbit coupling rest on a further run, with no atom moved and the spins started along c. All the others leave it out. A small change in an actinide's spin doesn't show that the coupling matters little.", "A partly filled 5f shell has several states in r²SCAN, and a calculation can end in one that is up to 0.1 eV per atom above the lowest, with another gap and another ranking of the magnetic orders.", "The moments on neptunium are the spins alone, without the orbital moment, which opposes the spin and is usually as large or larger. The real moments on neptunium, and their order, may be quite different, or they may vanish.", "r²SCAN puts the filled 5f levels of neptunium too high and the empty ones too low, so the real gap may be much wider than r²SCAN's, as it was by 1.5 to 2 eV in our tests of three dioxides.", "The ground state's two gaps alone don't show whether spin–orbit coupling has inverted the bands.", "With spin–orbit coupling a gap in r²SCAN is usually too narrow, unless the bands are inverted, so it needn't be nearer the real one than the gap without."], "caution": "Some of these results are doubtful; see the notes after them.", "values": {"magnetic_order": "ferromagnetic", "kind_of_order_is_decided_in_this_method": false, "net_moment_μB_per_formula_unit": 1.0, "magnetisation_T": 0.048, "site_moments_μB": {"Np": [0.99, -0.03], "O2": [0.0, -0.05]}, "with_spin_orbit": {"sizes_of_spin_moments_μB": {"Np": {"from": 0.03, "to": 0.92}}, "net_spin_moment_μB_per_formula_unit": 0.94}, "without_it_on_the_same_k_points": {"sizes_of_spin_moments_μB": {"Np": {"from": 0.03, "to": 0.99}}, "net_spin_moment_μB_per_formula_unit": 1.0}}, "structure": {"cell": {"a": 6.096, "c": 7.52}, "sites": [["Rb", "1a", 0, 0, 0], ["Rb", "2d", "1/3", "2/3", 0.3465], ["Hg", "1b", 0, 0, 0.5], ["Np", "2d", "1/3", "2/3", 0.8373], ["O", "3e", 0.5, 0, 0], ["O", "6i", 0.1803, 0.8197, 0.6884]], "relaxed_in": "r²SCAN", "starting_structure": "a calculated one from the Alexandria database"}, "ground_state": {"method": "r²SCAN", "program": "dft", "energy_above_hull_meV_per_atom": 67}, "notes_on_the_results": {"notes": ["By their coarse meshes of k-points, the list's energies can be several meV off.", "The magnetic order is undecided, since the orders that were compared may have ended in different structures or states. The values are for the one that ends lowest.", "This is the lowest state found from 13 collinear starts. The list's distances and energies, per magnetic atom, are from rougher runs with fewer k-points, on the structure relaxed from parallel spins. With the full k-points, and relaxed only where that promised a gain, the best other state lies 151 meV per magnetic atom higher. The list leaves out further states, from −5.4 up. In the list, the states at −9.6, −9.0, −8.1 and 0 are metals. The atoms that count as magnetic here are half of the Np.", "In its magnetic order, a distortion shifts atoms by up to 0.05 Å, which is averaged out in the structure that is given. Before that averaging, half of Np has 6 O (3 at 1.97 and 3 at 2.20 Å) and half has 6 O (3 at 1.96 and 3 at 2.09 Å).", "The spins lie far apart for so large a coupling. So the final difference probably comes from a distortion or a state that only one of the orders reached."]}}